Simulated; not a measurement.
{"formula": "Ca3AgAu6Ge4", "space_group": "Imm2", "property": "optical response and colour of a metal", "method": {"name": "r²SCAN", "program": "dft", "known_error": "In our tests on 21 metals, its reflectance near 633 nm missed the measured one by 4 percentage points in the median, but by 19 to 28 in copper, TiN and AuAl₂, and in an earlier test by 38 in VN."}, "notes": ["The spectrum is that of independent particles, without local fields or spin–orbit coupling. The free electrons' damping isn't calculated, but taken as 0.1 eV. The transitions between bands are smeared by 0.1 eV, and their lifetimes, which would smooth peaks and dips, are left out.", "A reflectance is a flat surface's at normal incidence, and the colour is that of its mirror reflection in daylight. They and ε are means over polarisations. The film is free-standing and has that mean ε, and the sunlight is AM1.5G. The sphere is far smaller than the wavelength, and a value for a range is a mean over photon energy.", "r²SCAN puts the filled d bands of Au too high, so any transitions from them begin too low, in a true metal by some tenths of an eV.", "The lowest plasmon is taken as the first energy at which ε₁ rises through zero with an ε₂ under 2, or under 5 if that zero is sharp. The strongest peak of energy loss can lie far higher. Over 8 eV ε₁ often grazes zero, so the plasmon can be many eV wide, and another zero could have counted. Its energy hasn't been tested against measurement."], "values": {"unscreened_plasma_energy_of_free_electrons_eV": 3.66, "least_unscreened_plasma_energy_over_polarisations_eV": 2.85, "polarisation_of_plasmon_and_onset": "along a", "lowest_plasmon_eV": 12.55, "interband_onset_eV": null, "reflectance_percent": {"450 nm": 52, "550 nm": 52, "633 nm": 55, "650 nm": 56}, "permittivity_at_633_nm": {"ε1": -1.6, "ε2": 21}, "interband_ε2": {"0.5 eV": 46, "0.75 eV": 41, "1 eV": 33, "1.25 eV": 22, "1.5 eV": 22, "2 eV": 19, "3 eV": 15, "5 eV": 5.0}, "plasmonic_quality_−ε1/ε2_at_633_nm": 0.08, "colour_CIELAB": {"L*": 78, "a*": 1, "b*": 0, "C*": 1}, "sunlight_absorbed_by_an_opaque_piece_percent": 43, "daylight_through_a_10_nm_film_percent": 24, "width_of_hyperbolic_range_eV": 0.0, "absorption_of_a_small_sphere_in_water_um2_per_um3": {"400 to 700 nm": 15, "700 to 1350 nm": 5.6}, "mean_interband_ε2_from_800_to_2500_nm": 32}, "structure": {"cell": {"a": 4.426, "b": 13.209, "c": 9.588}, "sites": [["Ca", "2a", 0, 0, 0], ["Ca", "4d", 0, 0.3074, 0.0024], ["Ag", "2b", 0, 0.5, 0.1961], ["Au", "2a", 0, 0, 0.5017], ["Au", "2b", 0, 0.5, 0.8125], ["Au", "4d", 0, 0.1341, 0.7388], ["Au", "4d", 0, 0.3423, 0.6178], ["Ge", "4d", 0, 0.1324, 0.2756], ["Ge", "4d", 0, 0.3203, 0.3551]], "relaxed_in": "r²SCAN", "starting_structure": "a calculated one, made by putting other elements into a structure from the Materials Project or the Crystallography Open Database and relaxing it with the learned potential PET-OMat"}, "ground_state": {"method": "r²SCAN", "program": "dft", "energy_above_hull_meV_per_atom": 20, "magnetic_order": "none"}, "notes_on_the_results": {"notes": ["The free electrons' plasma energy is 3.66 eV (4.7 along a, 2.8 along b and 3.1 along c). The plasmon is given for light polarised along a, where the crystal conducts best. With the transitions between bands, the lowest plasmon lies at 12.55 eV, where that polarisation's ε₁ rises through zero and ε₂, with the free electrons' part, is 1.1.", "For light polarised along a, the ε₂ of the transitions between bands is already over 1 at 0.3 eV, the lowest energy that is looked at, so no onset is given. A clear window, in which it stays under 1 just above the plasmon, is looked for only where the plasmon lies under 5 eV.", "At 633 nm, depending on the polarisation, it reflects 54% along a, 60% along b and 51% along c, a contrast of 9 points.", "The absorption of a small sphere of it in water has no strong, clear peak between 0.5 and 5 eV, but rises to 96 μm² per μm³ by 5 eV. The sphere's plasmon needs ε₁ near −3.5 and a small ε₂.", "From 0.56 eV to 1.87 eV, ε₁ is negative for one polarisation and positive for another, and that is the widest of several such stretches. But to count as hyperbolic it has to be larger in size than ε₂ in both, and no such range is 0.05 eV wide. Within that stretch it comes nearest at 1.33 eV, where ε is −9.4 + 19i along a, 11 + 23i along b and −1.1 + 22i along c."]}, "run_times": {"this_property": ["r²SCAN single point with independent-particle optics (14 atoms, 288 k-points, 144-point k-mesh for the optics, 207 bands, k·p interpolation between the k-points): 83 s on 16 vCPUs (AMD EPYC)."]}}